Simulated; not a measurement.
{"formula": "Ti4GeSi7", "space_group": "I2_12_12_1", "property": "shifts of the vibrations at Γ with pressure", "method": {"name": "harmonic modes at Γ, from force constants by perturbation theory in r²SCAN, in cells with 2% less and more volume, with the shape and atoms relaxed", "program": "The DFT code, with our own scripts for the modes and their slopes", "known_error": "In our only test on a metal, Sb, the slope was nearly twice the measured one, while in 14 insulators without moments, half of 62 measured slopes, all under 10 cm⁻¹ per GPa, were met within 0.4."}, "notes": ["A Grüneisen parameter is −d ln ν/d ln V, and a slope is that times the frequency over the bulk modulus, both at zero pressure and 0 K.", "In our tests, two codes' Grüneisen parameters differed by up to 0.15 for lines above 170 cm⁻¹, and mostly by up to 0.4 for those from 90 to 150, and none under 90 was compared. For a line near 90 cm⁻¹ that pressure softens fast, they were −5.9 and −4.4.", "The k-points can move a metal's low modes far: in our tests a denser mesh raised one by half in one metal, and made a large imaginary one real in another."], "caution": "Some of these results are doubtful; see the notes after them.", "structure": {"cell": {"a": 8.28, "b": 8.553, "c": 9.618}, "sites": [["Ti", "4a", 0.2494, 0, 0.25], ["Ti", "4b", 0.25, 0.5006, 0], ["Ti", "4c", 0, 0.25, 0.3747], ["Ti", "4c", 0, 0.25, 0.8766], ["Ge", "4a", 0.5862, 0, 0.25], ["Si", "4a", 0.9164, 0, 0.25], ["Si", "8d", 0.0894, 0.0015, 0.0031], ["Si", "8d", 0.1624, 0.2509, 0.1257], ["Si", "8d", 0.1633, 0.2461, 0.6218]], "relaxed_in": "r²SCAN", "starting_structure": "an ordered model of a disordered alloy, made by putting other elements into a structure from the Materials Project or the Crystallography Open Database and relaxing it with the learned potential PET-OMat"}, "values": {"highest_mode_slope_cm-1_per_GPa": 4.7, "highest_mode_gruneisen_parameter": 1.56, "least_gruneisen_parameter_of_modes_from_50_cm-1": 1.0, "modes": [{"frequency_cm-1": 139, "symmetry": "B1", "allowed_in": "Raman and infrared", "gruneisen_parameter": 2.0, "slope_cm-1_per_GPa": 1.9, "kinetic_energy_and_motion": "Ge 63%, Si 27%"}, {"frequency_cm-1": 142, "symmetry": "A", "allowed_in": "Raman", "gruneisen_parameter": 1.6, "slope_cm-1_per_GPa": 1.6, "kinetic_energy_and_motion": "Ge 86%"}, {"frequency_cm-1": 147, "symmetry": "B2", "allowed_in": "Raman and infrared", "gruneisen_parameter": 1.9, "slope_cm-1_per_GPa": 1.9, "kinetic_energy_and_motion": "Ge 76%, Si 20%"}, {"frequency_cm-1": 151, "symmetry": "B3", "allowed_in": "Raman and infrared", "gruneisen_parameter": 1.8, "slope_cm-1_per_GPa": 1.9, "kinetic_energy_and_motion": "Ge 66%, Si 25%"}, {"frequency_cm-1": 174, "symmetry": "B2", "allowed_in": "Raman and infrared", "gruneisen_parameter": 1.23, "slope_cm-1_per_GPa": 1.5, "kinetic_energy_and_motion": "Ge 56%, Ti 28%, Si 16%"}, {"frequency_cm-1": 184, "symmetry": "B1", "allowed_in": "Raman and infrared", "gruneisen_parameter": 1.53, "slope_cm-1_per_GPa": 2.0, "kinetic_energy_and_motion": "Si 62%, Ge 30%"}, {"frequency_cm-1": 185, "symmetry": "B3", "allowed_in": "Raman and infrared", "gruneisen_parameter": 1.11, "slope_cm-1_per_GPa": 1.4, "kinetic_energy_and_motion": "Si 66%, Ti 31%"}, {"frequency_cm-1": 187, "symmetry": "B1", "allowed_in": "Raman and infrared", "gruneisen_parameter": 1.38, "slope_cm-1_per_GPa": 1.8, "kinetic_energy_and_motion": "Si 71%, Ti 20%"}, {"frequency_cm-1": 188, "symmetry": "A", "allowed_in": "Raman", "gruneisen_parameter": 2.11, "slope_cm-1_per_GPa": 2.8, "kinetic_energy_and_motion": "Si 91%"}, {"frequency_cm-1": 189, "symmetry": "B2", "allowed_in": "Raman and infrared", "gruneisen_parameter": 1.44, "slope_cm-1_per_GPa": 1.9, "kinetic_energy_and_motion": "Si 73%, Ti 17%"}, {"frequency_cm-1": 196, "symmetry": "B3", "allowed_in": "Raman and infrared", "gruneisen_parameter": 1.0, "slope_cm-1_per_GPa": 1.4, "kinetic_energy_and_motion": "Si 78%, Ti 22%"}, {"frequency_cm-1": 203, "symmetry": "A", "allowed_in": "Raman", "gruneisen_parameter": 1.85, "slope_cm-1_per_GPa": 2.6, "kinetic_energy_and_motion": "Si 80%, Ti 20%"}, {"frequency_cm-1": 203, "symmetry": "B1", "allowed_in": "Raman and infrared", "gruneisen_parameter": 1.98, "slope_cm-1_per_GPa": 2.8, "kinetic_energy_and_motion": "Si 74%, Ti 16%"}, {"frequency_cm-1": 205, "symmetry": "B3", "allowed_in": "Raman and infrared", "gruneisen_parameter": 1.4, "slope_cm-1_per_GPa": 2.0, "kinetic_energy_and_motion": "Si 82%, Ti 18%"}, {"frequency_cm-1": 205, "symmetry": "B2", "allowed_in": "Raman and infrared", "gruneisen_parameter": 1.34, "slope_cm-1_per_GPa": 1.9, "kinetic_energy_and_motion": "Si 76%, Ti 23%"}, {"frequency_cm-1": 205, "symmetry": "B1", "allowed_in": "Raman and infrared", "gruneisen_parameter": 1.58, "slope_cm-1_per_GPa": 2.3, "kinetic_energy_and_motion": "Si 60%, Ti 29%"}, {"frequency_cm-1": 211, "symmetry": "B2", "allowed_in": "Raman and infrared", "gruneisen_parameter": 1.19, "slope_cm-1_per_GPa": 1.8, "kinetic_energy_and_motion": "Ti 53%, Si 46%"}, {"frequency_cm-1": 215, "symmetry": "B2", "allowed_in": "Raman and infrared", "gruneisen_parameter": 1.72, "slope_cm-1_per_GPa": 2.6, "kinetic_energy_and_motion": "Si 78%, Ti 19%"}, {"frequency_cm-1": 217, "symmetry": "A", "allowed_in": "Raman", "gruneisen_parameter": 1.51, "slope_cm-1_per_GPa": 2.3, "kinetic_energy_and_motion": "Si 57%, Ti 43%"}, {"frequency_cm-1": 221, "symmetry": "B3", "allowed_in": "Raman and infrared", "gruneisen_parameter": 1.5, "slope_cm-1_per_GPa": 2.3, "kinetic_energy_and_motion": "Si 59%, Ti 41%"}, {"frequency_cm-1": 223, "symmetry": "B1", "allowed_in": "Raman and infrared", "gruneisen_parameter": 1.37, "slope_cm-1_per_GPa": 2.1, "kinetic_energy_and_motion": "Si 52%, Ti 36%"}, {"frequency_cm-1": 229, "symmetry": "B3", "allowed_in": "Raman and infrared", "gruneisen_parameter": 1.88, "slope_cm-1_per_GPa": 3.0, "kinetic_energy_and_motion": "Si 60%, Ti 40%"}, {"frequency_cm-1": 230, "symmetry": "B2", "allowed_in": "Raman and infrared", "gruneisen_parameter": 1.8, "slope_cm-1_per_GPa": 2.9, "kinetic_energy_and_motion": "Si 70%, Ti 30%"}, {"frequency_cm-1": 237, "symmetry": "A", "allowed_in": "Raman", "gruneisen_parameter": 2.47, "slope_cm-1_per_GPa": 4.1, "kinetic_energy_and_motion": "Si 95%; stretches Si–Si and Ti–Si"}, {"frequency_cm-1": 244, "symmetry": "B1", "allowed_in": "Raman and infrared", "gruneisen_parameter": 1.83, "slope_cm-1_per_GPa": 3.1, "kinetic_energy_and_motion": "Si 68%, Ti 18%; stretches Si–Si and Ti–Si"}, {"frequency_cm-1": 245, "symmetry": "B3", "allowed_in": "Raman and infrared", "gruneisen_parameter": 1.85, "slope_cm-1_per_GPa": 3.2, "kinetic_energy_and_motion": "Ti 50%, Si 42%"}, {"frequency_cm-1": 246, "symmetry": "B2", "allowed_in": "Raman and infrared", "gruneisen_parameter": 1.75, "slope_cm-1_per_GPa": 3.0, "kinetic_energy_and_motion": "Si 57%, Ti 40%"}, {"frequency_cm-1": 252, "symmetry": "B3", "allowed_in": "Raman and infrared", "gruneisen_parameter": 1.67, "slope_cm-1_per_GPa": 3.0, "kinetic_energy_and_motion": "Ti 56%, Si 41%"}, {"frequency_cm-1": 254, "symmetry": "B2", "allowed_in": "Raman and infrared", "gruneisen_parameter": 1.85, "slope_cm-1_per_GPa": 3.3, "kinetic_energy_and_motion": "Ti 59%, Si 38%"}, {"frequency_cm-1": 254, "symmetry": "A", "allowed_in": "Raman", "gruneisen_parameter": 1.48, "slope_cm-1_per_GPa": 2.6, "kinetic_energy_and_motion": "Ti 67%, Si 33%"}, {"frequency_cm-1": 260, "symmetry": "B3", "allowed_in": "Raman and infrared", "gruneisen_parameter": 1.96, "slope_cm-1_per_GPa": 3.6, "kinetic_energy_and_motion": "Ti 50%, Si 50%; stretches Ti–Si"}, {"frequency_cm-1": 260, "symmetry": "B1", "allowed_in": "Raman and infrared", "gruneisen_parameter": 1.83, "slope_cm-1_per_GPa": 3.3, "kinetic_energy_and_motion": "Ti 64%, Si 29%"}, {"frequency_cm-1": 265, "symmetry": "A", "allowed_in": "Raman", "gruneisen_parameter": 1.77, "slope_cm-1_per_GPa": 3.3, "kinetic_energy_and_motion": "Si 55%, Ti 42%"}, {"frequency_cm-1": 267, "symmetry": "B1", "allowed_in": "Raman and infrared", "gruneisen_parameter": 1.58, "slope_cm-1_per_GPa": 3.0, "kinetic_energy_and_motion": "Si 59%, Ti 40%; stretches Si–Si"}, {"frequency_cm-1": 268, "symmetry": "A", "allowed_in": "Raman", "gruneisen_parameter": 1.85, "slope_cm-1_per_GPa": 3.5, "kinetic_energy_and_motion": "Si 71%, Ti 28%; stretches Si–Si and Ti–Si"}, {"frequency_cm-1": 270, "symmetry": "B3", "allowed_in": "Raman and infrared", "gruneisen_parameter": 1.83, "slope_cm-1_per_GPa": 3.5, "kinetic_energy_and_motion": "Si 54%, Ti 46%"}, {"frequency_cm-1": 270, "symmetry": "B2", "allowed_in": "Raman and infrared", "gruneisen_parameter": 1.9, "slope_cm-1_per_GPa": 3.6, "kinetic_energy_and_motion": "Si 72%, Ti 27%"}, {"frequency_cm-1": 278, "symmetry": "B1", "allowed_in": "Raman and infrared", "gruneisen_parameter": 1.65, "slope_cm-1_per_GPa": 3.2, "kinetic_energy_and_motion": "Si 63%, Ti 36%"}, {"frequency_cm-1": 289, "symmetry": "B1", "allowed_in": "Raman and infrared", "gruneisen_parameter": 1.82, "slope_cm-1_per_GPa": 3.7, "kinetic_energy_and_motion": "Si 55%, Ti 40%"}, {"frequency_cm-1": 293, "symmetry": "B2", "allowed_in": "Raman and infrared", "gruneisen_parameter": 1.69, "slope_cm-1_per_GPa": 3.5, "kinetic_energy_and_motion": "Ti 69%, Si 30%; stretches Ti–Si"}, {"frequency_cm-1": 294, "symmetry": "A", "allowed_in": "Raman", "gruneisen_parameter": 1.87, "slope_cm-1_per_GPa": 3.9, "kinetic_energy_and_motion": "Ti 60%, Si 38%"}, {"frequency_cm-1": 295, "symmetry": "B3", "allowed_in": "Raman and infrared", "gruneisen_parameter": 1.81, "slope_cm-1_per_GPa": 3.8, "kinetic_energy_and_motion": "Ti 73%, Si 26%; stretches Ti–Si"}, {"frequency_cm-1": 299, "symmetry": "B3", "allowed_in": "Raman and infrared", "gruneisen_parameter": 1.77, "slope_cm-1_per_GPa": 3.7, "kinetic_energy_and_motion": "Ti 50%, Si 50%; stretches Ti–Si"}, {"frequency_cm-1": 300, "symmetry": "B1", "allowed_in": "Raman and infrared", "gruneisen_parameter": 1.77, "slope_cm-1_per_GPa": 3.7, "kinetic_energy_and_motion": "Si 69%, Ti 27%"}, {"frequency_cm-1": 301, "symmetry": "B1", "allowed_in": "Raman and infrared", "gruneisen_parameter": 1.62, "slope_cm-1_per_GPa": 3.4, "kinetic_energy_and_motion": "Ti 64%, Si 26%"}, {"frequency_cm-1": 302, "symmetry": "A", "allowed_in": "Raman", "gruneisen_parameter": 1.87, "slope_cm-1_per_GPa": 4.0, "kinetic_energy_and_motion": "Si 81%, Ti 18%"}, {"frequency_cm-1": 309, "symmetry": "B2", "allowed_in": "Raman and infrared", "gruneisen_parameter": 1.79, "slope_cm-1_per_GPa": 3.9, "kinetic_energy_and_motion": "Si 75%, Ti 23%; stretches Ti–Si and Si–Si"}, {"frequency_cm-1": 317, "symmetry": "B2", "allowed_in": "Raman and infrared", "gruneisen_parameter": 1.61, "slope_cm-1_per_GPa": 3.6, "kinetic_energy_and_motion": "Ti 55%, Si 33%"}, {"frequency_cm-1": 318, "symmetry": "B3", "allowed_in": "Raman and infrared", "gruneisen_parameter": 1.67, "slope_cm-1_per_GPa": 3.7, "kinetic_energy_and_motion": "Si 76%, Ti 24%; stretches Ti–Si and Si–Si"}, {"frequency_cm-1": 319, "symmetry": "A", "allowed_in": "Raman", "gruneisen_parameter": 1.73, "slope_cm-1_per_GPa": 3.9, "kinetic_energy_and_motion": "Si 82%, Ti 18%; stretches Ti–Si and Si–Si"}, {"frequency_cm-1": 323, "symmetry": "B2", "allowed_in": "Raman and infrared", "gruneisen_parameter": 1.58, "slope_cm-1_per_GPa": 3.6, "kinetic_energy_and_motion": "Ti 53%, Si 41%"}, {"frequency_cm-1": 325, "symmetry": "B3", "allowed_in": "Raman and infrared", "gruneisen_parameter": 1.54, "slope_cm-1_per_GPa": 3.5, "kinetic_energy_and_motion": "Ti 80%, Si 20%"}, {"frequency_cm-1": 326, "symmetry": "A", "allowed_in": "Raman", "gruneisen_parameter": 1.8, "slope_cm-1_per_GPa": 4.1, "kinetic_energy_and_motion": "Si 78%, Ti 22%; stretches Ti–Si and Si–Si"}, {"frequency_cm-1": 329, "symmetry": "B1", "allowed_in": "Raman and infrared", "gruneisen_parameter": 1.93, "slope_cm-1_per_GPa": 4.4, "kinetic_energy_and_motion": "Si 63%, Ti 33%; stretches Ti–Si and Si–Si"}, {"frequency_cm-1": 333, "symmetry": "B2", "allowed_in": "Raman and infrared", "gruneisen_parameter": 1.74, "slope_cm-1_per_GPa": 4.1, "kinetic_energy_and_motion": "Si 67%, Ti 29%; stretches Si–Si"}, {"frequency_cm-1": 350, "symmetry": "A", "allowed_in": "Raman", "gruneisen_parameter": 1.46, "slope_cm-1_per_GPa": 3.6, "kinetic_energy_and_motion": "Si 90%; stretches Ti–Si"}, {"frequency_cm-1": 359, "symmetry": "B3", "allowed_in": "Raman and infrared", "gruneisen_parameter": 1.4, "slope_cm-1_per_GPa": 3.5, "kinetic_energy_and_motion": "Si 88%; stretches Ti–Si"}, {"frequency_cm-1": 360, "symmetry": "B1", "allowed_in": "Raman and infrared", "gruneisen_parameter": 1.43, "slope_cm-1_per_GPa": 3.6, "kinetic_energy_and_motion": "Si 82%, Ti 17%; stretches Ti–Si"}, {"frequency_cm-1": 373, "symmetry": "B1", "allowed_in": "Raman and infrared", "gruneisen_parameter": 1.52, "slope_cm-1_per_GPa": 4.0, "kinetic_energy_and_motion": "Si 65%, Ti 35%; stretches Ti–Si"}, {"frequency_cm-1": 376, "symmetry": "B2", "allowed_in": "Raman and infrared", "gruneisen_parameter": 1.48, "slope_cm-1_per_GPa": 3.9, "kinetic_energy_and_motion": "Si 66%, Ti 32%; stretches Ti–Si"}, {"frequency_cm-1": 378, "symmetry": "A", "allowed_in": "Raman", "gruneisen_parameter": 1.47, "slope_cm-1_per_GPa": 3.9, "kinetic_energy_and_motion": "Si 73%, Ti 27%; stretches Ti–Si"}, {"frequency_cm-1": 380, "symmetry": "B3", "allowed_in": "Raman and infrared", "gruneisen_parameter": 1.46, "slope_cm-1_per_GPa": 3.9, "kinetic_energy_and_motion": "Si 76%, Ti 23%; stretches Ti–Si"}, {"frequency_cm-1": 380, "symmetry": "B2", "allowed_in": "Raman and infrared", "gruneisen_parameter": 1.48, "slope_cm-1_per_GPa": 4.0, "kinetic_energy_and_motion": "Si 71%, Ti 26%; stretches Ti–Si"}, {"frequency_cm-1": 384, "symmetry": "B1", "allowed_in": "Raman and infrared", "gruneisen_parameter": 1.52, "slope_cm-1_per_GPa": 4.1, "kinetic_energy_and_motion": "Si 74%, Ti 26%; stretches Ti–Si and Si–Si"}, {"frequency_cm-1": 392, "symmetry": "A", "allowed_in": "Raman", "gruneisen_parameter": 1.55, "slope_cm-1_per_GPa": 4.3, "kinetic_energy_and_motion": "Si 70%, Ti 30%; stretches Ti–Si"}, {"frequency_cm-1": 394, "symmetry": "B3", "allowed_in": "Raman and infrared", "gruneisen_parameter": 1.55, "slope_cm-1_per_GPa": 4.3, "kinetic_energy_and_motion": "Si 64%, Ti 36%; stretches Ti–Si"}, {"frequency_cm-1": 394, "symmetry": "B1", "allowed_in": "Raman and infrared", "gruneisen_parameter": 1.54, "slope_cm-1_per_GPa": 4.2, "kinetic_energy_and_motion": "Si 58%, Ti 42%; stretches Ti–Si"}, {"frequency_cm-1": 403, "symmetry": "B2", "allowed_in": "Raman and infrared", "gruneisen_parameter": 1.55, "slope_cm-1_per_GPa": 4.4, "kinetic_energy_and_motion": "Si 58%, Ti 42%; stretches Ti–Si"}, {"frequency_cm-1": 428, "symmetry": "B2", "allowed_in": "Raman and infrared", "gruneisen_parameter": 1.56, "slope_cm-1_per_GPa": 4.7, "kinetic_energy_and_motion": "Si 71%, Ti 29%; stretches Ti–Si"}], "bulk_modulus_GPa": 143, "percent_change_of_axes_for_1_percent_of_volume": {"a": 0.41, "b": 0.24, "c": 0.35}}, "ground_state": {"method": "r²SCAN", "program": "dft", "energy_above_hull_meV_per_atom": 45, "magnetic_order": "none"}, "notes_on_the_results": {"notes": ["If it's really a metal, free electrons largely hide the infrared lines.", "A separate calculation of its harmonic spectrum, by frozen waves, found no imaginary mode at its own wavevectors."]}, "run_times": {"this_property": ["r²SCAN relaxation in a fixed cell, 6 runs (24 atoms, 288 k-points): from 46 s (2 steps) to 1.8 min (4 steps) on 16 vCPUs (AMD EPYC), summing to 7.2 min.", "r²SCAN DFPT Γ-point phonons with their ground state, 3 runs (24 atoms, 288 k-points): 2.1 to 2.3 h each on 16 vCPUs (AMD EPYC), summing to 6.6 h.", "Together these used 107 vCPU-hours."]}}